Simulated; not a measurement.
{"formula": "CuSCN", "space_group": "P6_3mc", "property": "band gap under pressure", "method": {"name": "r²SCAN, from cells of slightly less and more volume with the shape and atoms relaxed, at 0 K", "program": "dft", "known_error": "In our tests of r²SCAN on nine mostly stiff crystals without moments, the gap's dE/d ln V was on average 1.0 eV from the measured one and its dE/dP 7 meV per GPa, though a soft crystal's error per GPa can be many times that."}, "notes": ["The remaining notes are on the crystal's structure and ground state.", "r²SCAN puts Cu's and Ag's filled d levels too high, so such a compound's gap is typically 0.6 to 1.1 eV too narrow, and can close."], "structure": {"cell": {"a": 3.789, "c": 10.915}, "sites": [["Cu", "2b", "1/3", "2/3", 0], ["C", "2b", "1/3", "2/3", 0.2793], ["N", "2b", "1/3", "2/3", 0.1726], ["S", "2b", "1/3", "2/3", 0.4315]], "relaxed_in": "r²SCAN", "starting_structure": "a calculated one from the Materials Project"}, "values": {"gap_slope_with_pressure_meV_per_GPa": -79.5, "gap_slope_with_log_volume_eV": 3.58, "least_direct_gap_slope_with_log_volume_eV": -2.45, "hydrostatic_bulk_modulus_GPa": 45.0}, "ground_state": {"method": "r²SCAN", "program": "dft", "energy_above_hull_meV_per_atom": 286, "band_gap_eV": 2.17, "magnetic_order": "none"}, "notes_on_the_results": {"notes": ["With 2% less and more volume (steps of 0.02 in ln V), and the shape and atoms relaxed, the pressure changes by +0.95 and −0.85 GPa, which is a bulk modulus of 45.0 GPa. Each 1% of volume changes a by 0.48% and c by 0.05%.", "The r²SCAN gap changes by −73 meV when squeezed and by +70 meV when stretched, so dE/d ln V is 3.58 eV and dE/dP is −79.5 meV per GPa.", "The least direct gap changes by +48 meV when squeezed and by −50 meV when stretched, so its dE/d ln V is −2.45 eV and its dE/dP is 54.4 meV per GPa."]}, "run_times": {"this_property": ["r²SCAN relaxation in a fixed cell, 5 runs (8 atoms, 400 k-points): from 12 s (1 step) to 23 s (4 steps) on 4 vCPUs, summing to 91 s.", "r²SCAN single point with band energies, 3 runs (8 atoms, 108 k-points, bands at 40 k-points): 10 to 11 s each on 4 vCPUs (AMD EPYC), summing to 31 s.", "Together these used 8.1 vCPU-minutes."]}}